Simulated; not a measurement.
{"title": "Selective deposition: MoCl₅ [molybdenum pentachloride] on a layer of the inhibitor Si(nPr)(OMe)₃ [trimethoxy(propyl)silane] on bare Pt(111)", "layer": {"each_molecule_binds_by": "Si(nPr)(OMe)₃ → SiC₆H₁₅O₃* + ½ H₂", "molecules_in_the_full_cell": 3, "molecules_per_nm2": 1.8, "note": "The layer is taken as given here, whether or not it would form and last at a process's temperature."}, "notation": "A star marks what is bound to the surface, and an inhibitor's group is written as its formula in square brackets.", "series": [{"series": "Selective deposition: MoCl₅ [molybdenum pentachloride] on a layer of Si(nPr)(OMe)₃ [trimethoxy(propyl)silane] on each surface", "what_changes": "the surface"}, {"series": "Selective deposition: each precursor on a layer of Si(nPr)(OMe)₃ [trimethoxy(propyl)silane] on bare Pt(111)", "what_changes": "the precursor"}, {"series": "Selective deposition: MoCl₅ [molybdenum pentachloride] on a layer of each inhibitor on bare Pt(111)", "what_changes": "the inhibitor"}], "method": {"slab": "The slab was cut from the bulk crystal, with 4 atomic layers. The lowest 2 are held at the bulk's places. Its pattern was then repeated in a wider cell. Learned potentials proposed the layer's packing. For this record DFT relaxed all but the 50 held atoms of the slab's 175 (Pt₁₀₀Si₃C₁₈H₄₅O₉), in a periodic cell of 13.88 by 13.88 Å at 120° (1.67 nm²) that is 30 Å high. Those atoms and that height are the full layer's.", "dft": "Plane-wave PAW DFT, with a cutoff of 570 eV (around which the plane waves fade out), a 2×2 mesh of k-points shifted from Γ by 0.5 and 0.5 of a step, Gaussian smearing of 0.2 eV and a dipole correction. Each gas is one molecule in a box, at the same cutoff. Structures were converged on r²SCAN+rVV10's own forces, to 0.05 eV/Å, or at worst 0.1, unless a doubt says otherwise, by our optimiser, in which a learned potential only chooses the next point. Each energy is then a single point with a search for lower electronic states, magnetic ones included. The values in optB88-vdW and rev-vdW-DF2 are such single points on r²SCAN+rVV10's structures, and not those methods' own minima or saddles.", "search": "The structures were proposed by the potential PET-MAD (PET-MAD-S 1.6, learned from r²SCAN without spin), with D3(BJ) added. For binding, the whole precursor was dropped on the layer from up to 32 starts, and the lowest were briefly annealed with the layer. A reaction's own start counts as bound too, unless the potential's way in to it has a hump that would hinder it. A lower start behind such a hump is noted, or listed as a reaction if it binds by over 1.8 eV. Each search's energies count from the lowest, in DFT, of a few forms of the layer alone, among them any lower one that it had itself made. These reactions were searched, unless a note says otherwise: the sort that is fastest on the clean face and up to two others, at the roomiest places that the layer leaves, and the likeliest of a few sorts of attack on the inhibitor. For each, the precursor was lowered into the layer from up to 32 starts, held with its bonds half made, and annealed. The lowest structures were climbed to saddles, or scanned along those bonds. Where the top was low, the precursor was also drawn back out by stages, to look for a higher point on its way in. DFT then converged the best path's top and its products, but didn't follow the path between them. A saddle has a negative curvature in DFT along the reacting bonds, and may have soft unstable motions besides. Where none was reached, the top is a structure that springs held, without the springs' energy, which can lie above or below the true saddle. Where the way in has a top too, the values are for the one whose free energy at 500 K is estimated to be higher, and each rate takes whichever is higher by its own method and temperature. A second learned potential also annealed some of the best structures, and its structure is used where DFT found that clearly lower. A lower pose or path, or another reaction altogether, may exist.", "states": "All of these are r²SCAN+rVV10's, unless a key names another method. An atom's number is its place in the cell, and a bonded neighbour is any atom within about 1.3 times the sum of the covalent radii, which at a saddle can be a mere contact. Energies count from the surface before the step, with any arriving gas far away. Atoms' moments are Hirshfeld's. The dipole is the whole cell's, and is positive where its positive end is on top. The room above a site is the mean distance to the inhibitors' nearest heavy atom from points 1.5, 3 and 4.5 Å above it, each counted up to 6 Å. Positions are those of the precursor and the atoms that hold it, with the vacuum along +z.", "rates": "Rates are by transition-state theory, from each named method's energies on r²SCAN+rVV10's structures, with a value for each temperature. The spread is the range of the methods' logarithms. rev-vdW-DF2 and optB88-vdW are close kin, so their agreement shows little. Gases are ideal, with their translation, rigid rotation, symmetry number and spin. Vibrations from the clean face are r²SCAN+rVV10's harmonic ones for the same sort of state without the inhibitor, so they leave out any entropy that crowding takes. Estimated vibrations come from a rule of ours, which turns a gas's rigid motions into soft vibrations and is fitted to calculated ones, so their prefactors are only typical ones. On 919 calculated states, most of them outside that fit, it misses the free energy's thermal part by 12% on average (about 13-fold in a rate at 280 °C), and by far more with bulky ligands, so it's shifted to match a like calculated state where there is one. Every site is taken to cover 0.2 nm², to match the calculated one, to ignore its neighbours and to trap each molecule that strikes it while it's empty. Desorption follows from that by detailed balance. “At once” marks a constant over kT/h, about 10¹³ s⁻¹, where this theory fails and no spread is given. A reaction's rate is how fast an unreacted site is converted for good, if that were its only reaction. A product can fall back until its by-product leaves, or until a further step uses it up, which is assumed to take a second. Only the time that a site spends unreacted is counted, unless a reaction's note says otherwise, so a rate can exceed that step's. The rate includes the wait for a molecule, so it can't exceed the collisions, and methods that all reach that limit may still differ on the barrier. Tunnelling, other conformers and a weakly bound molecule's free gliding are left out, so the spread isn't the whole error. These are single steps on an ideal face, and not rates of growth. An unbonded top on the way in has a loose molecule's estimate, plus 0.14 eV at 500 K, which is the mean excess of six such tops' own vibrations on oxides."}, "known_errors": ["This method's transition states missed our check against measurements: r²SCAN+rVV10 put 18 of 19, mostly of small molecules on silicon and metals, lower against the gas than experiments do, and was off by 0.38 eV on average (76% of their mean size, or 3.7 decades in a rate at 250 °C), and rev-vdW-DF2 by 0.30 eV (59%). A second check judged r²SCAN+rVV10's mean errors by pass marks that we fixed beforehand. Its measurements are mostly of small molecules, and its desorptions mostly of weakly bound ones, near 200 K. The 55 free-energy barriers to desorption from metals were 22% off, mostly too high, which passes, but is no better than guessing one value for all (rev-vdW-DF2 was 30% off, mostly too low, and misses). Without Au and Ag r²SCAN+rVV10's error is 32%, which would miss. The 31 on bare oxides and graphite were 18% off, which passes (rev-vdW-DF2 was 29% off, and misses). The 20 prefactors of desorption were 1.5 decades off, mostly too high, which only just passes, but is no better than guessing one value for all. The 16 free-energy barriers to a first reaction on metals were 26% off, mostly too low, which misses (rev-vdW-DF2 was 26% off, mostly too low, and misses). The 14 free-energy barriers to a layer's decomposition on metals were 51% off, mostly too high, which misses, and is no better than guessing one value for all (rev-vdW-DF2 was 50% off, and misses). The worst was four times too high, in a perfect layer that left its fragments no free site, and 3 more layers gave no value. The 10 chances that a precursor reacts at a collision were 4.2 decades off, too high in 8, which misses, and is no better than guessing one value for all (rev-vdW-DF2 was 4.0 decades off, too high in 8, and misses). About half of those references are our estimates from the dose that saturates a face, whereas the calculation is for its best site. The 12 chances that H₂ or CH₄ reacts at a collision with a metal were 1.6 decades off, too high in 12, which passes (rev-vdW-DF2 was 1.0 decades off, too high in 10, and passes). The 43 full layers' densities were 27% off, which misses. On metals the outcome was right for 42 of 43 molecules that react on heating, and 18 of 27 that leave whole, which misses. Another 5 of its slowest cases hadn't ended. No rate was checked for a precursor of Mo, Ru or Hf, on a native oxide, or for any precursor on a layer.", "The layer is one packing in a small periodic cell, on an ideal slab, and a missing molecule repeats in every cell. A real layer has a range of gaps, and boundaries and dirt, and can spread aside to make room. A co-reactant can also change it, as by hydrolysing a silane's remaining ligands. So these numbers don't say whether a real film grows. No barrier in a layer has been checked against a measurement.", "Forty cases on layers were searched again, from another seed and with twice the effort. In r²SCAN+rVV10, 76 bound states moved by 0.06 eV on average (5% of the binding), and three were lower by 0.2 to 0.9 eV. 126 reactions' tops moved by 0.15 eV (13% of their mean distance from the gas's level): 12 were lower by 0.2 to 1.3 eV, and 14 higher by 0.2 to 1.0. So the fastest rate at 250 °C moved over a hundredfold on 17 of 75 faces. Both searches share their potentials and their rules for sites, and can miss the same path.", "Outside the rates, energies are electronic ones, extrapolated to no smearing, with no zero-point, thermal or entropy terms and no spin–orbit coupling. They hold for this slab and coverage, and the slab's size wasn't varied for this case.", "These are calculated steps on ideal slabs, and no forecast of whether or where a film grows, even where the methods agree. A rule that we built on such steps called 22 of 50 published cases of selective deposition rightly (44%), where always saying “no selectivity” gets 25."], "on_the_full_layer": {"the_layer_alone": {"room_above_the_roomiest_site_Å": 2.7, "work_function_eV": 3.71, "dipole_e_Å": 1.95}, "binding": {"doubts": ["Some of these results are doubtful; see the notes after them."], "value": {"quantity": "adsorption energy of the whole precursor, which is negative where it binds", "eV": {"r²SCAN+rVV10": -1.53, "optB88-vdW": -1.35, "rev-vdW-DF2": -1.12}, "agreement": "The slab's 3 methods with dispersion agree on the sign, and span 0.41 eV, or 27% of r²SCAN+rVV10's value."}, "held_by": "the charge that it has traded with the surface, with no bond or hydrogen bond, going by distances", "shortest_distances_Å": {"its Cl to an inhibitor's H": 2.72}, "height_of_its_Mo_above_the_undisturbed_layer's_highest_heavy_atom_Å": 1.2, "bader_charge_of_the_bound_molecule_e": -0.74, "notes_on_the_results": {"doubts": ["The whole precursor binds more strongly once it has entered between the inhibitors, which is listed as a reaction.", "The bound precursor is partly or wholly an ion, with no bond to the face or the layer. Such ions repel, so this binding holds only for about one to a cell, and doesn't show that they would fill the sites. No hybrid checked that transfer of charge, which semilocal functionals tend to overstate."]}}, "reactions": [{"sort": "scission of its Mo–Cl bond", "equation": "MoCl₅ → MoCl₄* + Cl*"}, {"sort": "the whole precursor's entry between the inhibitors, to bind there", "equation": "MoCl₅ → MoCl₅*, between the inhibitors"}], "not_searched": ["No further reaction was searched, since in the learned potential the precursor reacts freely with the face itself."], "rates": {"celsius": [250, 400, 550], "gas_pressure_Pa": 10, "log10_collisions_with_a_site_per_second": [4.1, 4.1, 4.0], "the_whole_molecule": {"vibrations": "estimated", "entropy_of_adsorption_J_per_mol_K_at_400_C_and_1_bar": -172, "desorption": {"log10_prefactor_per_second_at_400_C": 16.8, "arrhenius_activation_energy_eV_at_400_C": {"r²SCAN+rVV10": 1.39, "rev-vdW-DF2": 0.97, "optB88-vdW": 1.2}, "log10_rate_constant_per_second": {"r²SCAN+rVV10": [3.4, 6.5, 8.3], "rev-vdW-DF2": [7.4, 9.6, 10.9], "optB88-vdW": [5.2, 7.8, 9.5], "spread": [4.0, 3.1, 2.6]}}, "log10_share_of_sites_taken_if_it_did_not_react": {"r²SCAN+rVV10": [-0.1, -2.4, -4.3], "rev-vdW-DF2": [-3.3, -5.5, -6.8], "optB88-vdW": [-1.1, -3.7, -5.4], "spread": [3.2, 3.1, 2.5]}}, "reactions": [{"equation": "MoCl₅ → MoCl₄* + Cl*"}, {"equation": "MoCl₅ → MoCl₅*, between the inhibitors"}]}}, "on_the_layer_with_one_molecule_missing": {"the_layer_alone": {"room_above_the_roomiest_site_Å": 4.1, "work_function_eV": 4.0, "dipole_e_Å": 1.68}, "binding": {"value": {"quantity": "adsorption energy of the whole precursor, which is negative where it binds", "eV": {"r²SCAN+rVV10": -3.69, "optB88-vdW": -3.02, "rev-vdW-DF2": -3.0}, "agreement": "The slab's 3 methods with dispersion agree on the sign, and span 0.69 eV, or 19% of r²SCAN+rVV10's value."}, "held_by": "bonding of its Mo to the face's Pt and bonding of its Cl to the face's Pt", "shortest_distances_Å": {"its Cl to the face's Pt": 2.4, "its Mo to the face's Pt": 2.54}, "height_of_its_Mo_above_the_undisturbed_layer's_highest_heavy_atom_Å": -3.2, "bader_charge_of_the_bound_molecule_e": -0.62, "notes": ["In optB88-vdW the atoms' moments differ much from r²SCAN+rVV10's in the bound precursor.", "In rev-vdW-DF2 the atoms' moments differ much from r²SCAN+rVV10's in the bound precursor."]}, "reactions": [{"sort": "scission of its Mo–Cl bond", "equation": "MoCl₅ → MoCl₄* + Cl*", "outcome": "DFT converged a saddle, which in the learned potential leads from the whole precursor to the products. On the way in between the inhibitors, the potential found no hump that lay above both its own top of the reaction and a level 1.1 eV under the gas.", "values": [{"quantity": "energy of the saddle, from the layer and the gas apart", "eV": {"r²SCAN+rVV10": -3.49, "optB88-vdW": -2.83, "rev-vdW-DF2": -2.78}, "agreement": "The slab's 3 methods with dispersion agree on the sign, and span 0.71 eV, or 20% of r²SCAN+rVV10's value."}, {"quantity": "barrier, from the bound precursor to the saddle", "eV": {"r²SCAN+rVV10": 0.2, "optB88-vdW": 0.19, "rev-vdW-DF2": 0.22}, "agreement": "The slab's 3 methods with dispersion span 0.03 eV, or 15% of r²SCAN+rVV10's value."}, {"quantity": "that top less the same reaction's on the clean face, each from its own reactants apart, in its own cell and at its own best site, which needn't be the same one", "eV": {"r²SCAN+rVV10": -0.39, "optB88-vdW": -0.49, "rev-vdW-DF2": -0.42}, "agreement": "The slab's 3 methods with dispersion agree on the sign, and span 0.10 eV, or 26% of r²SCAN+rVV10's value."}, {"quantity": "reaction energy with all the products on the surface, from the layer and the gas apart", "eV": {"r²SCAN+rVV10": -3.69, "optB88-vdW": -3.06, "rev-vdW-DF2": -3.0}, "agreement": "The slab's 3 methods with dispersion agree on the sign, and span 0.69 eV, or 19% of r²SCAN+rVV10's value."}], "notes": ["In optB88-vdW the atoms' moments differ much from r²SCAN+rVV10's in the reaction's top and the products on the surface.", "In rev-vdW-DF2 the atoms' moments differ much from r²SCAN+rVV10's in the reaction's top and the products on the surface."], "states": [{"state": "the reaction's top", "energy_eV": -3.49, "lengths_Å": {"Mo151–Cl152": 3.39, "Mo151–Pt92": 2.46, "Cl152–Pt93": 2.33}, "height_of_its_Mo_above_the_undisturbed_layer's_highest_heavy_atom_Å": -3.2, "bonded_neighbours_Å": {"Pt92": "Mo151 2.46, 9 Pt at 2.74 to 2.91", "Pt93": "Cl152 2.33, 9 Pt at 2.74 to 2.86", "Mo151": "Cl153 2.32, Cl155 2.36, Cl154 2.40, Cl156 2.51, Pt92 2.46, Pt95 2.79, Pt96 2.84", "Cl152": "Pt93 2.33"}, "bader_charges_e": {"Pt92": -0.19, "Pt93": 0.13, "Mo151": 1.68, "Cl152": -0.46}, "moments_muB": {"cell": -1.51, "Pt92": 0.0, "Pt93": -0.01, "Mo151": 1.14, "Cl152": 0.0}, "work_function_eV": 4.47, "dipole_e_Å": 1.26}, {"state": "the products on the surface", "energy_eV": -3.69, "lengths_Å": {"Mo151–Cl152": 4.82, "Mo151–Pt92": 2.7, "Cl152–Pt93": 2.45}, "height_of_its_Mo_above_the_undisturbed_layer's_highest_heavy_atom_Å": -3.2, "bonded_neighbours_Å": {"Pt92": "Mo151 2.70, 9 Pt at 2.75 to 2.85", "Pt93": "Cl152 2.45, 9 Pt at 2.69 to 2.88", "Mo151": "Cl155 2.32, Cl153 2.33, Cl154 2.40, Cl156 2.50, Pt95 2.50, Pt92 2.70, Pt96 2.79", "Cl152": "Pt93 2.45, Pt94 2.46"}, "bader_charges_e": {"Pt92": -0.13, "Pt93": 0.08, "Mo151": 1.71, "Cl152": -0.39}, "moments_muB": {"cell": -1.02, "Pt92": 0.0, "Pt93": -0.01, "Mo151": 1.02, "Cl152": 0.0}, "work_function_eV": 4.42, "dipole_e_Å": 1.3}], "positions_Å": {"the reaction's top": "Pt91 1.36 8.80 12.85; Pt92 2.73 11.27 12.87; Pt93 4.15 13.69 12.85; Pt95 4.18 8.74 12.90; Pt96 5.59 11.22 12.94; Mo151 3.75 10.54 14.98; Cl152 3.87 13.92 15.15; Cl153 3.22 11.18 17.15; Cl154 6.01 11.27 15.32; Cl155 4.56 8.35 15.33; Cl156 1.53 9.36 15.17"}}], "not_searched": ["No further reaction was searched, since in the learned potential the precursor reacts freely with the face itself."], "note_on_the_rates": "The bound precursor hardly leaves at these temperatures, so its metal is taken up however slowly it then reacts.", "rates": {"celsius": [250, 400, 550], "gas_pressure_Pa": 10, "log10_collisions_with_a_site_per_second": [4.1, 4.1, 4.0], "the_whole_molecule": {"vibrations": "estimated", "entropy_of_adsorption_J_per_mol_K_at_400_C_and_1_bar": -197, "desorption": {"log10_prefactor_per_second_at_400_C": 18.2, "arrhenius_activation_energy_eV_at_400_C": {"r²SCAN+rVV10": 3.61, "rev-vdW-DF2": 2.92, "optB88-vdW": 2.94}, "log10_rate_constant_per_second": {"r²SCAN+rVV10": [-16.7, -8.9, -4.0], "rev-vdW-DF2": [-10.0, -3.7, 0.3], "optB88-vdW": [-10.2, -3.8, 0.2], "spread": [6.7, 5.2, 4.3]}}, "log10_share_of_sites_taken_if_it_did_not_react": {"r²SCAN+rVV10": [0.0, 0.0, 0.0], "rev-vdW-DF2": [0.0, 0.0, 0.0], "optB88-vdW": [0.0, 0.0, 0.0], "spread": [0.0, 0.0, 0.0]}}, "reactions": [{"equation": "MoCl₅ → MoCl₄* + Cl*", "note": "By r²SCAN+rVV10 at 250 °C its product mostly falls back, so its rate rests on the assumed further step, and would be higher if that is quicker, as when its parts move apart on the metal or one of them desorbs.", "vibrations": "from the clean face and estimated", "over_its_transition_state_from_the_bound_molecule": {"log10_prefactor_per_second_at_400_C": 13.2, "arrhenius_activation_energy_eV_at_400_C": {"r²SCAN+rVV10": 0.26, "rev-vdW-DF2": 0.28, "optB88-vdW": 0.25}, "log10_rate_constant_per_second": {"r²SCAN+rVV10": [10.7, 11.3, 11.6], "rev-vdW-DF2": [10.5, 11.1, 11.5], "optB88-vdW": [10.8, 11.4, 11.7], "spread": [0.3, 0.3, 0.2]}}, "log10_reverse_rate_constant_per_second": {"r²SCAN+rVV10": [10.6, 11.0, 11.3], "rev-vdW-DF2": [10.4, 10.8, 11.1], "optB88-vdW": [10.3, 10.8, 11.1], "spread": [0.3, 0.2, 0.2]}, "log10_rate_of_first_reaching_its_product_per_site_per_second": {"r²SCAN+rVV10": [4.1, 4.1, 4.0], "rev-vdW-DF2": [4.1, 4.1, 4.0], "optB88-vdW": [4.1, 4.1, 4.0], "spread": [0.0, 0.0, 0.0]}, "log10_rate_per_site_per_second": {"r²SCAN+rVV10": [0.1, 0.2, 0.3], "rev-vdW-DF2": [0.2, 0.3, 0.4], "optB88-vdW": [0.5, 0.6, 0.6], "spread": [0.4, 0.4, 0.3]}}]}}, "run_times": ["annealing of the layer with the learned potential PET-MAD and D3(BJ), 2 runs (150 to 175 atoms): 250 to 508 s each on 16 vCPUs (AMD EPYC, Intel Xeon).", "search for the precursor's poses on the layer with the learned potential PET-MAD and D3(BJ), 2 runs (156 to 181 atoms): 863 to 1,265 s each on 16 vCPUs (AMD EPYC, Intel Xeon).", "search for the precursor's reaction in the layer with the learned potential PET-MAD and D3(BJ), 2 runs (156 to 181 atoms): 1,756 to 4,370 s each on 16 vCPUs (AMD EPYC, Intel Xeon).", "r²SCAN+rVV10 relaxation of a molecule in the DFT code, with the learned potential PET-MAD choosing the steps (6 atoms): 93 s on 8 vCPUs (AMD EPYC).", "r²SCAN+rVV10 single point of a molecule in the DFT code, with a search for lower electronic states (6 atoms): 97 s on 8 vCPUs (AMD EPYC).", "r²SCAN+rVV10 relaxation, with the learned potential PET-MAD choosing the steps, 7 runs (156 to 181 atoms): 855 to 2,257 s each on 32 vCPUs (AMD EPYC, Intel Xeon).", "anneals by molecular dynamics, and relaxations with a learned potential, and not DFT, 5 runs (156 to 181 atoms): 61 to 172 s each on one shared H100.", "r²SCAN+rVV10 single point, with a search for lower electronic states, 8 runs (156 to 181 atoms): 661 to 2,916 s each on 32 vCPUs (AMD EPYC, Intel Xeon).", "r²SCAN+rVV10 relaxation, with the learned potential PET-MAD choosing the steps, 4 runs (150 to 175 atoms): 354 to 2,433 s each on 16 vCPUs (AMD EPYC, Intel Xeon).", "r²SCAN+rVV10 single point, with a search for lower electronic states, 2 runs (150 to 175 atoms): 2,367 to 5,242 s each on 16 vCPUs (AMD EPYC, Intel Xeon).", "r²SCAN+rVV10 held relaxation, with the learned potential PET-MAD choosing the steps (181 atoms): 2,806 s on 32 vCPUs (Intel Xeon).", "r²SCAN+rVV10 search for a saddle in the DFT code, with the learned potential PET-MAD choosing the steps, 4 runs (156 to 181 atoms): 1,211 to 2,632 s each on 32 vCPUs (AMD EPYC).", "rev-vdW-DF2 single point, with a search for lower electronic states, 2 runs (150 to 175 atoms): 827 to 1,161 s each on 16 vCPUs (AMD EPYC).", "optB88-vdW single point, with a search for lower electronic states, 2 runs (150 to 175 atoms): 997 to 1,445 s each on 16 vCPUs (AMD EPYC, Intel Xeon).", "rev-vdW-DF2 single point of a molecule in the DFT code, with a search for lower electronic states (6 atoms): 44 s on 8 vCPUs (AMD EPYC).", "optB88-vdW single point of a molecule in the DFT code, with a search for lower electronic states (6 atoms): 38 s on 8 vCPUs (AMD EPYC).", "rev-vdW-DF2 single point, with a search for lower electronic states, 8 runs (156 to 181 atoms): 362 to 1,154 s each on 32 vCPUs (AMD EPYC, Intel Xeon).", "optB88-vdW single point, with a search for lower electronic states, 8 runs (156 to 181 atoms): 504 to 1,072 s each on 32 vCPUs (AMD EPYC, Intel Xeon)."]}